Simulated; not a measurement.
{"formula": "Cu", "space_group": "Fm-3m", "property": "the elastic constants, and the bulk, shear and Young's moduli, in a hybrid", "method": {"name": "small strains in a hybrid, starting from the crystal as relaxed in HSEsol", "program": "dft", "run_in": "HSEsol", "as_run": ["The DFT code strained the relaxed crystal in HSEsol. Its stresses are corrected for a coarse k-mesh by runs of r²SCAN. r²SCAN has next to no gap there, so that correction is rough."], "in_general": "The crystal is strained slightly along each independent direction, in the hybrid that relaxed it and its own magnetic order. Each cell's atoms are relaxed on a coarse k-mesh, and r²SCAN's change of stress on a fine one corrects for that, except in a magnetic or correlated insulator, or where a strain nearly closes r²SCAN's gap. The moduli are Hill's means at 0 K. The DFT code relaxes the crystal and each strained cell's atoms, and gives the stresses. Our own scripts combine them and fit the constants."}, "caution": "Some of these results are doubtful; see the notes after them.", "values": {"bulk_modulus_in_GPa": 148, "shear_modulus_in_GPa": 54, "Young's_modulus_in_GPa": 145}, "structure": {"cell": {"a": 3.581}, "sites": [["Cu", "4a", 0, 0, 0]], "relaxed_in": "HSEsol", "starting_structure": "a measured one from the Crystallography Open Database"}, "notes_on_the_results": {"notes": ["The DFT code strained the relaxed crystal in HSEsol. Its stresses are corrected for a coarse k-mesh by runs of r²SCAN. r²SCAN has next to no gap there, so that correction is rough.", "Elastic constants in GPa (atoms relaxed under strains of about 2%): C₁₁ = 182, C₁₂ = 131, C₄₄ = 90.1.", "A polycrystal, by Hill's mean: bulk modulus 148 GPa, shear modulus 54.2 GPa, Young's modulus 145 GPa, Poisson's ratio 0.34. The crystal is so anisotropic that the mean is only a rough guide, since Reuss's and Voigt's bounds put the shear modulus between 44.3 and 64.1 GPa.", "With 5,832 k-points on the coarse mesh in place of 4,096, the bulk and shear moduli are 148 and 57.4 GPa, and single strains' stiffnesses move by up to 20%.", "Held at the hybrid's lattice and not its own, and with its atoms relaxed, r²SCAN gives a bulk modulus of 160 GPa and a shear modulus of 56.8 GPa."], "on_the_method": {"caveats": ["With 5,832 k-points on the coarse mesh in place of 4,096, the bulk and shear moduli are 148 and 57.4 GPa, and single strains' stiffnesses move by up to 20%."]}}, "run_times": {"this_calculation": ["r²SCAN relaxation in a fixed cell for the elastic constants (1 atom, 32×32×32 k-mesh, 1 step): 5 s on 4 vCPUs (AMD EPYC).", "r²SCAN relaxation in a fixed cell for the elastic constants, 2 runs (1 atom, 32×32×32 k-mesh, 1 step): 6 to 7 s each on 16 vCPUs (AMD EPYC).", "HSEsol relaxation in a fixed cell for the elastic constants, 2 runs (1 atom, 16×16×16 k-mesh, 1 step): 85 to 94 s each on 16 vCPUs (AMD EPYC).", "r²SCAN single point for the elastic constants, 6 runs (1 atom): from 2 s (16×16×16 k-mesh) to 19 s (32×32×32 k-mesh) on 4 vCPUs (AMD EPYC), summing to 42 s.", "HSEsol single point for the elastic constants, 2 runs (1 atom, 18×18×18 k-mesh): 2.4 min each on 16 vCPUs (AMD EPYC).", "Together these used 2.2 vCPU-hours."]}}